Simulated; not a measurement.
{"formula": "CaV2O6", "space_group": "C2/m", "property": "the band gap in LAK, TASK, mTASK or HLE17, semilocal stand-ins for a hybrid", "method": {"name": "a meta-GGA made for gaps, starting from the crystal as relaxed in r²SCAN", "program": "VASP 6.6.1", "settings": {"functional": "mTASK"}, "run_in": "mTASK", "in_general": "Each meta-GGA is self-consistent on the ground state's structure and magnetic order, without spin–orbit coupling. In our tests against measured gaps, mean errors for s–p semiconductors and wide-gap insulators were: TASK +0.1 and −0.5 eV, mTASK +0.4 and +0.5, LAK −0.2 and −2.4, HLE17 −0.3 and −1.7, and r²SCAN −0.6 and −2.5. All were low for oxides with empty d shells, and TASK averaged −0.7 in oxides and fluorides. VASP gives the levels, and our own scripts find the band edges. Any check in GPAW calls Libxc through a wrapper of our own for LAK and HLE17, and makes some of its PAW files afresh."}, "structure": {"cell": {"a": 10.114, "b": 3.636, "c": 7.131, "beta": 103.5}, "sites": [["Ca", "2a", 0, 0, 0], ["V", "4i", 0.2362, 0, 0.6712], ["O", "4i", 0.0902, 0, 0.7284], ["O", "4i", 0.246, 0, 0.3964], ["O", "4i", 0.3601, 0, 0.874]], "relaxed_in": "r²SCAN", "starting_structure": "a calculated one from the Materials Project"}, "values": {"band_gap_in_mTASK_in_eV": 3.8, "excess_of_the_least_direct_gap_over_the_band_gap_in_mTASK_in_eV": 0.05}, "notes_on_the_results": {"notes": ["Band gap in mTASK, by VASP, on the structure that r²SCAN gave: 3.80 eV, indirect, from the zone-boundary point k = (1, 0, 0) to a point near k = (0.58, 0.43, −0.11). The least direct gap is 3.86 eV, at the zone-boundary point k = (1, 0, 0). Here k is in the reciprocal axes of the conventional cell.", "Band gap in r²SCAN itself, by our DFT code in the ground state: 3.20 eV, indirect, from the zone-boundary point k = (1, 0, 0) to the zone-boundary point k = (0.5, 0.5, 0)."]}, "run_times": {"this_calculation": ["VASP, mTASK ground state and band-edge search (9 atoms, 100 k-points): 2.3 min on 16 vCPUs (AMD EPYC)."]}}